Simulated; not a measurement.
{"formula": "TbNiSi2", "space_group": "Cmcm", "property": "optical response and colour of a metal", "method": {"name": "r²SCAN", "program": "our DFT code", "known_error": "In our tests on 21 metals, its reflectance near 633 nm missed the measured one by 4 percentage points in the median, but by 19 to 28 in copper, TiN and AuAl₂, and in an earlier test by 38 in VN."}, "notes": ["The spectrum is that of independent particles, without local fields or spin–orbit coupling. The free electrons' damping isn't calculated, but taken as 0.1 eV. The transitions between bands are smeared by 0.1 eV, and their lifetimes, which would smooth peaks and dips, are left out.", "A reflectance is a flat surface's at normal incidence, and the colour is that of its mirror reflection in daylight. They and ε are means over polarisations. The film is free-standing and has that mean ε, and the sunlight is AM1.5G. The sphere is far smaller than the wavelength, and a value for a range is a mean over photon energy.", "The 4f electrons of Tb are held in the core, so every transition from or to them is missing.", "The lowest plasmon is taken as the first energy at which ε₁ rises through zero with an ε₂ under 2, or under 5 if that zero is sharp. The strongest peak of energy loss can lie far higher. Over 8 eV ε₁ often grazes zero, so the plasmon can be many eV wide, and another zero could have counted. Its energy hasn't been tested against measurement.", "The remaining notes are on the crystal's structure and ground state.", "Tb is calculated as trivalent, with its 4f electrons held in the core, so their moment and levels are left out. Its PAW file is pslibrary's, regenerated with an added f projector that was set by agreement with VASP."], "structure": {"cell": {"a": 3.998, "b": 16.308, "c": 3.968}, "sites": [["Tb", "4c", 0, 0.1064, 0.25], ["Ni", "4c", 0, 0.3215, 0.25], ["Si", "4c", 0, 0.4597, 0.25], ["Si", "4c", 0, 0.7498, 0.25]], "relaxed_in": "r²SCAN", "starting_structure": "a measured one from the Crystallography Open Database"}, "values": {"unscreened_plasma_energy_of_free_electrons_eV": 4.82, "least_unscreened_plasma_energy_over_polarisations_eV": 3.91, "polarisation_of_plasmon_and_onset": "along c", "lowest_plasmon_eV": 17.1, "interband_onset_eV": null, "reflectance_percent": {"450 nm": 46, "550 nm": 50, "633 nm": 49, "650 nm": 48}, "permittivity_at_633_nm": {"ε1": 4.2, "ε2": 18}, "interband_ε2": {"0.5 eV": 37, "0.75 eV": 21, "1 eV": 16, "1.25 eV": 16, "1.5 eV": 17, "2 eV": 18, "3 eV": 14, "5 eV": 9.4}, "colour_CIELAB": {"L*": 75, "a*": 0, "b*": 3, "C*": 3}, "sunlight_absorbed_by_an_opaque_piece_percent": 46, "daylight_through_a_10_nm_film_percent": 27, "width_of_hyperbolic_range_eV": 0.0, "absorption_of_a_small_sphere_in_water_um2_per_um3": {"400 to 700 nm": 15, "700 to 1350 nm": 7.5}, "mean_interband_ε2_from_800_to_2500_nm": 19}, "ground_state": {"method": "r²SCAN", "program": "our DFT code", "energy_above_hull_meV_per_atom": 0, "magnetic_order_without_4f_moments": "none"}, "notes_on_the_results": {"notes": ["The free electrons' plasma energy is 4.82 eV (5.1 along a, 3.9 along b and 5.3 along c). The plasmon is given for light polarised along c, where the crystal conducts best. That polarisation's ε₁ first rises through zero at 1.88 eV, but with an ε₂ of 17 that is too damped to count as a plasmon. The lowest zero that is sharp, or has little loss, is the plasmon at 17.10 eV.", "For light polarised along c, the ε₂ of the transitions between bands is already over 1 at 0.3 eV, the lowest energy that is looked at, so no onset is given. A clear window, in which it stays under 1 just above the plasmon, is looked for only where the plasmon lies under 5 eV.", "At 633 nm, depending on the polarisation, it reflects 46% along a, 49% along b and 51% along c, a contrast of 5 points.", "The absorption of a small sphere of it in water has no strong, clear peak between 0.5 and 5 eV, but rises to 50 μm² per μm³ by 5 eV. The sphere's plasmon needs ε₁ near −3.5 and a small ε₂.", "From 4.18 eV to 5.59 eV, ε₁ is negative for one polarisation and positive for another, and that is the widest of several such stretches. But to count as hyperbolic it has to be larger in size than ε₂ in both, and no such range is 0.05 eV wide. Within that stretch it comes nearest at 5.08 eV, where ε is 1.8 + 9.2i along a, −1.6 + 8.4i along b and −0.04 + 11i along c."]}, "run_times": {"this_property": ["Our DFT code, r²SCAN single point with independent-particle optics (8 atoms, 448 k-points, 60 empty bands): 15 min on 4 vCPUs (AMD EPYC)."]}}